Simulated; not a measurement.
{"formula": "Ba2Pd12Sn7", "space_group": "P-3", "property": "Mössbauer parameters", "of": {"nucleus": "119Sn"}, "method": {"name": "r²SCAN", "program": "dft", "known_error": "In our tests its isomer shifts missed 27 measured ones by 0.12 mm/s on average, and its splittings were typically a quarter off, and too large for tin(II)."}, "notes": ["The parameters are for atoms at rest. Velocities are for the γ ray of 23.87 keV. The splitting has the sign of eQVzz, for the excited level's tabulated quadrupole moment Q of −132 mb (Stone, IAEA, INDC(NDS)-0833, 2021). A site's number counts its element's sites in the structure's order.", "The isomer shift is against CaSnO₃ or SnO₂, from the density at the nucleus by a straight line that is fitted to the measured shifts of 27 sites. How well it ranks similar crystals hasn't been tested.", "Spin–orbit coupling is left out, which can move the gradients at and beside Sn. In our tests it moved some heavy elements' by next to nothing, and Bi's in Bi₂Se₃ by over half."], "structure": {"cell": {"a": 10.758, "c": 4.288}, "sites": [["Ba", "2d", "1/3", "2/3", 0.2586], ["Pd", "6g", 0.0582, 0.4356, 0.7434], ["Pd", "6g", 0.123, 0.2557, 0.2705], ["Sn", "1a", 0, 0, 0], ["Sn", "6g", 0.1048, 0.7093, 0.7633]], "relaxed_in": "r²SCAN", "starting_structure": "a calculated one from the Alexandria database"}, "values": {"sites": {"Sn1": {"isomer_shift_mm_per_s": 2.12, "quadrupole_splitting_mm_per_s": -1.57, "Vzz_1e21_V_per_m2": 18.9, "asymmetry": 0, "Vzz_axis": "along c"}, "Sn2": {"isomer_shift_mm_per_s": 1.8, "quadrupole_splitting_mm_per_s": -0.34, "Vzz_1e21_V_per_m2": 3.85, "asymmetry": 0.64, "Vzz_axis": "at 88° to its shortest bond (to Pd)"}}, "mean_isomer_shift_mm_per_s": 1.84}, "ground_state": {"method": "r²SCAN", "program": "dft", "energy_above_hull_meV_per_atom": 51, "magnetic_order": "none"}, "notes_on_the_results": {"notes": ["By Löwdin's projections, Sn1's valence shell holds 1.52 s and 2.48 p electrons, of which the p orbital along the axis of Vzz holds 0.72 electrons, and the two across it 0.88 each on average; Sn2's valence shell holds 1.38 s and 2.70 p electrons, of which the p orbital along the axis of Vzz holds 0.88 electrons, and the two across it 0.91 each on average. These counts move charge from anions to cations, so they compare only between sites with like neighbours, and to about 0.03 electron. In our tests an imbalance of under 0.2 electron followed the gradient poorly. In a few test crystals an s electron was worth about +3.6 mm/s of shift, and a p electron −0.4."]}, "run_times": {"this_property": ["r²SCAN single point with electric field gradients, 2 runs (21 atoms): 14 s (300 k-points) and 60 s (468 k-points) on 16 vCPUs.", "r²SCAN single point (21 atoms, 300 k-points): 68 s on 16 vCPUs (Intel Xeon).", "Together these used 38 vCPU-minutes."]}}